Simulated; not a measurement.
{"formula": "C12H12Cl2N4O4Pd", "space_group": "Cc", "property": "band gap", "method": {"name": "HSE06, without phonons or spin–orbit coupling, but for the values that name the coupling", "program": "dft", "known_error": ""}, "notes": ["If this gap lies between the filled and the empty d levels of Pd, excitations within that shell can absorb light far below it.", "Coordinates of k are in the reciprocal axes of the conventional cell."], "structure": {"cell": {"a": 5.486, "b": 25.628, "c": 10.981, "beta": 100.97}, "sites": [["Pd", "4a", -0.0016, 0.0617, 0.0014], ["C", "4a", 0.0192, 0.1975, 0.9406], ["C", "4a", 0.0446, 0.0784, 0.534], ["C", "4a", 0.0346, 0.1248, 0.4695], ["C", "4a", 0.0838, 0.2438, 0.0028], ["C", "4a", 0.1815, 0.3141, 0.553], ["C", "4a", 0.2076, 0.1338, 0.3946], ["C", "4a", 0.2286, 0.042, 0.5242], ["C", "4a", 0.2413, 0.2672, 0.613], ["C", "4a", 0.3221, 0.3318, 0.468], ["C", "4a", 0.3907, 0.0977, 0.3825], ["C", "4a", 0.4017, 0.0515, 0.4485], ["C", "4a", 0.4451, 0.2394, 0.589], ["O", "4a", 0.0517, 0.2164, 0.3497], ["O", "4a", 0.2189, 0.3281, 0.1519], ["O", "4a", 0.3424, 0.1894, 0.2566], ["O", "4a", 0.3852, 0.1761, 0.7291], ["N", "4a", 0.0197, 0.3072, 0.1608], ["N", "4a", 0.1989, 0.183, 0.3287], ["N", "4a", 0.237, 0.0055, 0.0919], ["N", "4a", 0.2677, 0.3812, 0.4099], ["H", "4a", 0.0436, 0.4772, 0.9419], ["H", "4a", 0.0283, 0.3371, 0.5728], ["H", "4a", 0.1232, 0.1835, 0.8726], ["H", "4a", 0.0869, 0.3923, 0.4068], ["H", "4a", 0.1359, 0.2527, 0.6796], ["H", "4a", 0.185, -0.0006, 0.1755], ["H", "4a", 0.2407, 0.2661, 0.9854], ["H", "4a", 0.2967, 0.3799, 0.3207], ["H", "4a", 0.4117, 0.0219, 0.1071], ["H", "4a", 0.4128, 0.4294, 0.0936], ["H", "4a", 0.3963, 0.3462, 0.9779], ["H", "4a", 0.5223, 0.106, 0.3231], ["Cl", "4a", 0.2206, 0.0664, 0.8441], ["Cl", "4a", 0.2814, 0.4428, 0.6623]], "relaxed_in": "r²SCAN+rVV10", "starting_structure": "a measured one from the Crystallography Open Database"}, "values": {"band_gap_eV": 3.18, "gap_type": "indirect, but nearly direct", "valence_top_at": "Γ", "conduction_bottom_at": "zone-boundary point k = (0.5, 0.5, −0.5)", "least_direct_gap_eV": 3.2, "least_direct_gap_at": "zone-boundary point k = (0.5, 0.5, −0.5)", "band_gap_with_spin_orbit_eV": 3.11}, "ground_state": {"method": "r²SCAN+rVV10", "program": "dft", "energy_above_hull_meV_per_atom": 378, "band_gap_eV": 2.06, "magnetic_order": "none"}, "notes_on_the_results": {"notes": ["The gap with spin–orbit coupling is HSE06's, less the 0.07 eV that the coupling takes from the gap in r²SCAN on this structure.", "The remaining notes are on the crystal's structure and ground state.", "Its volume ends 6% smaller than in the measured structure from which it began. The calculation leaves out thermal and zero-point expansion."]}, "run_times": {"this_property": ["HSE06 single point with band energies, 2 runs (70 atoms, 15 k-points): 71 s (bands at 5 k-points) and 94 s (bands at 1 k-point) on 32 vCPUs (Intel Xeon).", "r²SCAN single point, 2 runs (70 atoms): 19 s (15 k-points) and 74 s (60 k-points) on 16 vCPUs (Intel Xeon).", "r²SCAN single point with band energies, 2 runs (70 atoms, 15 k-points): 70 s (bands at 33 k-points) and 94 s (bands at 28 k-points) on 16 vCPUs (Intel Xeon).", "r²SCAN+SOC single point with band energies (70 atoms, 15 k-points, with a search for the band edges over many further k-points): 5.5 min on 16 vCPUs (Intel Xeon).", "Together these used 4.1 vCPU-hours.", "Of these, the runs added for a study of the band edges with spin–orbit coupling (methods run: r²SCAN, r²SCAN+SOC) used 2.6 vCPU-hours.", "A calculation may also rest on runs that weren't added for it."]}}